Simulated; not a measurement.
{"formula": "CaYNi4", "space_group": "F-43m", "property": "optical response and colour of a metal", "method": {"name": "r²SCAN", "program": "dft", "known_error": "In our tests on 21 metals, its reflectance near 633 nm missed the measured one by 4 percentage points in the median, but by 19 to 28 in copper, TiN and AuAl₂, and in an earlier test by 38 in VN."}, "notes": ["The spectrum is that of independent particles, without local fields or spin–orbit coupling. The free electrons' damping isn't calculated, but taken as 0.1 eV. The transitions between bands are smeared by 0.1 eV, and their lifetimes, which would smooth peaks and dips, are left out.", "A reflectance is a flat surface's at normal incidence, and the colour is that of its mirror reflection in daylight. They and ε are means over polarisations. The film is free-standing and has that mean ε, and the sunlight is AM1.5G. The sphere is far smaller than the wavelength, and a value for a range is a mean over photon energy.", "These are the figures of the magnetic order that is given, and can change much with that order. The plasma energy and colour can be far off if the moments are false.", "The lowest plasmon is taken as the first energy at which ε₁ rises through zero with an ε₂ under 2, or under 5 if that zero is sharp. The strongest peak of energy loss can lie far higher. Over 8 eV ε₁ often grazes zero, so the plasmon can be many eV wide, and another zero could have counted. Its energy hasn't been tested against measurement."], "caution": "The crystal's structure or ground state is in some doubt; see the notes after the results.", "structure": {"cell": {"a": 7.113}, "sites": [["Ca", "4a", 0, 0, 0], ["Y", "4c", 0.25, 0.25, 0.25], ["Ni", "16e", 0.6251, 0.6251, 0.6251]], "relaxed_in": "r²SCAN", "starting_structure": "a calculated one from the Open Quantum Materials Database"}, "values": {"unscreened_plasma_energy_of_free_electrons_eV": 3.52, "lowest_plasmon_eV": 9.53, "interband_onset_eV": null, "reflectance_percent": {"450 nm": 54, "550 nm": 53, "633 nm": 60, "650 nm": 62}, "permittivity_at_633_nm": {"ε1": -7.0, "ε2": 17}, "interband_ε2": {"0.5 eV": 48, "0.75 eV": 61, "1 eV": 58, "1.25 eV": 31, "1.5 eV": 30, "2 eV": 16, "3 eV": 11, "5 eV": 6.2}, "plasmonic_quality_−ε1/ε2_at_633_nm": 0.41, "colour_CIELAB": {"L*": 79, "a*": 5, "b*": 2, "C*": 5}, "sunlight_absorbed_by_an_opaque_piece_percent": 38, "daylight_through_a_10_nm_film_percent": 29, "absorption_of_a_small_sphere_in_water_um2_per_um3": {"400 to 700 nm": 19, "700 to 1350 nm": 4.4}, "mean_interband_ε2_from_800_to_2500_nm": 47}, "ground_state": {"method": "r²SCAN", "program": "dft", "energy_above_hull_meV_per_atom": 29, "magnetic_order": "ferromagnetic", "kind_of_order_is_decided_in_this_method": false}, "notes_on_the_results": {"notes": ["The mean ε₁ first rises through zero at 0.54 eV, but with an ε₂ of 55 that is too damped to count as a plasmon. The lowest zero that is sharp, or has little loss, is the plasmon at 9.53 eV.", "Up to 8 eV, the mean ε₂ of the transitions between bands has local peaks of 73 at 0.9 eV and 3.1 at 7.2 eV. It is already over 1 at 0.3 eV, the lowest energy that is looked at, so no onset is given. A clear window, in which it stays under 1 just above the plasmon, is looked for only where the plasmon lies under 5 eV.", "The absorption of a small sphere of it in water has no strong, clear peak between 0.5 and 5 eV, but rises to 86 μm² per μm³ by 5 eV. The sphere's plasmon needs ε₁ near −3.5 and a small ε₂.", "The remaining notes are on the crystal's structure and ground state.", "The magnetic order is undecided, since the lowest states are too close to rank with confidence. DFT often gives a metal weak moments that the real one lacks, so this one's may not be real."]}, "run_times": {"this_property": ["r²SCAN single point with independent-particle optics (6 atoms, 1,024 k-points, 105 bands, k·p interpolation between the k-points, spin-polarised): 81 s on 4 vCPUs (AMD EPYC)."]}}